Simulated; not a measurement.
{"formula": "C17H13N3OS", "space_group": "P2_1/m", "property": "refractive index and optical absorption", "method": {"name": "r²SCAN+rVV10 by independent particles, moved to HSE06's gap, without excitons, local fields, phonons or spin–orbit coupling", "program": "dft", "known_error": "In our tests on three crystals of molecules or rare-gas atoms the refractive index was 6 to 9% too high, partly because their relaxed cells are denser than the measured ones."}, "notes": ["Local fields, which are strong in a molecule or a molecular ion, would lower the index most along its bonds, and can halve the birefringence, though they hardly changed a carbonate's.", "The onsets rest on HSE06's gap, which is too narrow in such crystals, and leave out excitons, which lower a real edge and so take back much of that error, or reverse it. In our two tests, that gap lay 0.3 and 0.4 eV above the measured edge of absorption.", "Coordinates of k are in the reciprocal axes of the conventional cell.", "The remaining notes are on the crystal's structure and ground state.", "In a crystal of molecules, the gap in r²SCAN+rVV10 was typically 35 to 45% narrower than by G₀W₀ in our tests."], "values": {"refractive_index_at_long_wavelengths": 1.92, "electronic_permittivity": 3.68, "refractive_index_at_589_nm": 2.05, "refractive_index_at_589_nm_by_polarisation": {"along b": 1.57, "at 19° from a": 2.21, "at 31° from c": 2.29}, "birefringence_at_long_wavelengths": 0.549, "birefringence_at_589_nm": 0.726, "abbe_number": null, "onset_of_direct_absorption_at_1_per_μm_eV": 2.72, "onset_above_band_gap_eV": 0.12, "onset_of_direct_absorption_at_10_per_μm_eV": 2.96, "direct_absorption_at_589_nm_per_μm": 0, "efficiency_of_an_ideal_solar_cell_0.5_μm_thick_by_direct_absorption_percent": 8.3}, "structure": {"cell": {"a": 10.217, "b": 6.697, "c": 10.496, "beta": 102.38}, "sites": [["C", "2e", 0.0102, 0.25, 0.0379], ["C", "2e", 0.015, 0.25, 0.1716], ["C", "2e", 0.1302, 0.25, 0.993], ["C", "2e", 0.1396, 0.25, 0.2566], ["C", "2e", 0.2545, 0.25, 0.0783], ["C", "2e", 0.258, 0.25, 0.2111], ["C", "2e", 0.5258, 0.25, 0.8344], ["C", "2e", 0.6611, 0.25, 0.8266], ["C", "2e", 0.6964, 0.25, 0.4888], ["C", "2e", 0.7002, 0.25, 0.7084], ["C", "2e", 0.7608, 0.25, 0.9485], ["C", "2e", 0.835, 0.25, 0.6998], ["C", "2e", 0.8414, 0.25, 0.5644], ["C", "2e", 0.9309, 0.25, 0.814], ["C", "2e", 0.9471, 0.25, 0.508], ["C", "4f", 0.3412, 0.5622, 0.5909], ["H", "2e", 0.0494, 0.25, 0.5636], ["H", "2e", 0.1436, 0.25, 0.3606], ["H", "2e", 0.3447, 0.25, 0.0401], ["H", "2e", 0.3539, 0.25, 0.2798], ["H", "2e", 0.6378, 0.25, 0.0595], ["H", "2e", 0.9325, 0.25, 0.4029], ["H", "2e", 0.9221, 0.25, 0.2044], ["H", "4f", 0.2868, 0.5559, 0.6697], ["H", "4f", 0.3169, 0.0707, 0.5303], ["H", "4f", 0.4483, 0.5602, 0.6338], ["O", "2e", 0.6164, 0.25, 0.5925], ["N", "2e", 0.4148, 0.25, 0.8446], ["N", "2e", 0.7383, 0.25, 0.0642], ["N", "2e", 0.8968, 0.25, 0.9342], ["S", "2e", 0.1006, 0.25, 0.8235]], "relaxed_in": "r²SCAN+rVV10", "starting_structure": "a measured one from the Crystallography Open Database"}, "ground_state": {"method": "r²SCAN+rVV10", "program": "dft", "energy_above_hull_meV_per_atom": 250, "magnetic_order": "none"}, "notes_on_the_results": {"notes": ["Every transition is moved up by 0.59 eV, which makes the least direct gap 2.65 eV, as in HSE06. The band gap in HSE06 is 2.61 eV, and without phonons nothing is absorbed between the two.", "The transition across r²SCAN+rVV10's least direct gap, at the zone-boundary point k = (0, 0, 0.5), is forbidden or nearly so: its Kane energy 2|p|²/m is under 0.01 eV. The first transition at that point whose mean Kane energy is 1 eV or more lies 0.99 eV higher.", "Some polarisation reaches 1 per μm at 2.69 eV, and at 3.19 eV all of them do, a spread of 0.50 eV. The first polarisation lies nearly perpendicular to the ab plane and the last at 34° from c, 57° apart.", "Up to 10 eV, the mean ε₂, smoothed by 0.1 eV, has 6 peaks, of which the lowest in energy and the most prominent are 2.8 at 3.2 eV, 4.0 at 4.1 eV, 3.0 at 5.9 eV and 2.4 at 8.6 eV.", "The mean index rises by 0.1711 from 656 to 486 nm, for an Abbe number of 6.1, which doesn't count, since the crystal absorbs at or near those wavelengths.", "Sunlight (AM1.5G) offers 4.9 mA/cm² above the band gap of 2.61 eV, of which a film 500 nm thick on a mirror, with no reflection at its front, absorbs 3.9. With only the radiative loss of a perfect absorber with that gap, a film's efficiency would be 8.3%."]}, "run_times": {"this_property": ["HSE06 single point with band energies (70 atoms, 18 k-points, bands at 6 k-points): 43 s on 32 vCPUs (Intel Xeon).", "r²SCAN+rVV10 single point with independent-particle optics (70 atoms, 32 k-points, 16-point k-mesh for the optics, 277 bands, k·p interpolation between the k-points): 35 s on 16 vCPUs (AMD EPYC).", "r²SCAN+rVV10 single point with independent-particle optics (70 atoms, 32 k-points, 1 k-point for the optics, 91 empty bands): 24 s on 16 vCPUs (AMD EPYC).", "Together these used 39 vCPU-minutes."]}}